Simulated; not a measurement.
{"formula": "Ca2Ir2AlSn3", "space_group": "Cm", "property": "optical response and colour of a metal", "method": {"name": "r²SCAN", "program": "dft", "known_error": "In our tests on 21 metals, its reflectance near 633 nm missed the measured one by 4 percentage points in the median, but by 19 to 28 in copper, TiN and AuAl₂, and in an earlier test by 38 in VN."}, "notes": ["The spectrum is that of independent particles, without local fields or spin–orbit coupling. The free electrons' damping isn't calculated, but taken as 0.1 eV. The transitions between bands are smeared by 0.1 eV, and their lifetimes, which would smooth peaks and dips, are left out.", "A reflectance is a flat surface's at normal incidence, and the colour is that of its mirror reflection in daylight. They and ε are means over polarisations. The film is free-standing and has that mean ε, and the sunlight is AM1.5G. The sphere is far smaller than the wavelength, and a value for a range is a mean over photon energy.", "The lowest plasmon is taken as the first energy at which ε₁ rises through zero with an ε₂ under 2, or under 5 if that zero is sharp. The strongest peak of energy loss can lie far higher. Over 8 eV ε₁ often grazes zero, so the plasmon can be many eV wide, and another zero could have counted. Its energy hasn't been tested against measurement."], "values": {"unscreened_plasma_energy_of_free_electrons_eV": 4.16, "least_unscreened_plasma_energy_over_polarisations_eV": 3.46, "polarisation_of_plasmon_and_onset": "in the direction in which the crystal conducts best", "lowest_plasmon_eV": 15.31, "interband_onset_eV": null, "reflectance_percent": {"450 nm": 42, "550 nm": 46, "633 nm": 48, "650 nm": 50}, "permittivity_at_633_nm": {"ε1": 0.81, "ε2": 14}, "interband_ε2": {"0.5 eV": 39, "0.75 eV": 39, "1 eV": 22, "1.25 eV": 15, "1.5 eV": 16, "2 eV": 13, "3 eV": 12, "5 eV": 7.3}, "colour_CIELAB": {"L*": 73, "a*": -1, "b*": 3, "C*": 4}, "sunlight_absorbed_by_an_opaque_piece_percent": 47, "daylight_through_a_10_nm_film_percent": 32, "width_of_hyperbolic_range_eV": 0.0, "absorption_of_a_small_sphere_in_water_um2_per_um3": {"400 to 700 nm": 18, "700 to 1350 nm": 7.1}, "mean_interband_ε2_from_800_to_2500_nm": 25}, "structure": {"cell": {"a": 10.823, "b": 4.293, "c": 7.433, "beta": 89.81}, "sites": [["Ca", "2a", 0, 0, 0], ["Ca", "2a", 0.1312, 0, 0.5213], ["Ir", "2a", 0.2713, 0, 0.9924], ["Ir", "2a", 0.8449, 0, 0.5031], ["Al", "2a", 0.7328, 0, 0.8082], ["Sn", "2a", 0.4132, 0, 0.2968], ["Sn", "2a", 0.42, 0, 0.7044], ["Sn", "2a", 0.7026, 0, 0.2007]], "relaxed_in": "r²SCAN", "starting_structure": "a calculated one from the Open Quantum Materials Database"}, "ground_state": {"method": "r²SCAN", "program": "dft", "energy_above_hull_meV_per_atom": 91, "magnetic_order": "none"}, "notes_on_the_results": {"notes": ["The free electrons' plasma energy is 4.16 eV (5.0 along b, 3.9 nearly perpendicular to the ab plane and 3.5 at 3° from a). The plasmon is given for light polarised in the direction in which the crystal conducts best. That polarisation's ε₁ first rises through zero at 2.06 eV, but with an ε₂ of 9.8 that is too damped to count as a plasmon. The lowest zero that is sharp, or has little loss, is the plasmon at 15.31 eV.", "For light polarised in the direction in which the crystal conducts best, the ε₂ of the transitions between bands is already over 1 at 0.3 eV, the lowest energy that is looked at, so no onset is given. A clear window, in which it stays under 1 just above the plasmon, is looked for only where the plasmon lies under 5 eV.", "At 633 nm, by axis, ε is −2.4 + 9.9i along b, 0.21 + 13i at 15° from c and 4.6 + 19i at 16° from a. Depending on the polarisation, the reflectance runs from 46 to 50%, a contrast of 4 points.", "The absorption of a small sphere of it in water has no strong, clear peak between 0.5 and 5 eV, but rises to 61 μm² per μm³ by 5 eV. The sphere's plasmon needs ε₁ near −3.5 and a small ε₂.", "From 3.32 eV to 5.97 eV, ε₁ is negative for one polarisation and positive for another, and that is the widest of several such stretches. But to count as hyperbolic it has to be larger in size than ε₂ in both, and no such range is 0.05 eV wide. Within that stretch it comes nearest at 4.24 eV, where ε is −2.4 + 10i at 4° from c and 2.2 + 9.1i along b."]}, "run_times": {"this_property": ["r²SCAN single point with independent-particle optics (8 atoms, 320 k-points, 80-point k-mesh for the optics, 121 bands, k·p interpolation between the k-points): 2.8 min on 4 vCPUs (Intel Xeon)."]}}